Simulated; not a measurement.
{"formula": "InSiTe3", "space_group": "P-31m", "property": "Raman spectrum", "method": {"name": "harmonic modes at Γ, from force constants by displacements in r²SCAN+rVV10, and Born charges and Raman tensors by perturbation theory in r²SCAN, with Placzek's formula for a powder's areas at 532 nm and 300 K, off resonance", "program": "The DFT code, with our own scripts for the modes, their symmetries and their areas", "known_error": "In our tests on 40 insulators, half of 110 measured Raman lines were met within 1.4%, and nine in ten within 7%; the line of largest area was the one that is measured strongest in 8 of 10 crystals (whose spectra we took from memory), and no efficiency was set against a measured one."}, "notes": ["Strongest means of largest area. Widths aren't calculated, and a narrow line may stand taller.", "The values leave out spin–orbit coupling.", "The remaining notes are on the crystal's structure and ground state.", "Without spin–orbit coupling, a narrow gap in r²SCAN+rVV10 of a compound of Sb, Te, Hg or Tl can be too wide as well as too narrow.", "With spin–orbit coupling a gap in r²SCAN+rVV10 is usually too narrow, so it needn't be nearer the real one than the gap without."], "caution": "Some of these results are doubtful; see the notes after them.", "values": {"lines_allowed_by_symmetry": 8, "strongest_line_cm-1": 114, "strongest_line_percent_of_area": 85, "strongest_line_efficiency_1e-9_per_cm_per_sr": 38000, "total_efficiency_1e-9_per_cm_per_sr": 45000, "lines": [{"frequency_cm-1": 60, "symmetry": "Eg", "area_percent_of_strongest": 4, "kinetic_energy_and_motion": "Te 76%, In 21%; turns Si₂Te₆ groups"}, {"frequency_cm-1": 81, "symmetry": "Eg", "area_percent_of_strongest": 3, "kinetic_energy_and_motion": "Te 72%, In 26%; bends Si₂Te₆ groups"}, {"frequency_cm-1": 108, "symmetry": "Eg", "area_percent_of_strongest": 2, "kinetic_energy_and_motion": "Te 85%; bends Si₂Te₆ groups"}, {"frequency_cm-1": 114, "symmetry": "A1g", "area_percent_of_strongest": 100, "kinetic_energy_and_motion": "Te 100%; bends Si₂Te₆ groups"}, {"frequency_cm-1": 123, "symmetry": "Eg", "area_percent_of_strongest": 4, "kinetic_energy_and_motion": "Te 57%, In 43%; stretches In–Te"}, {"frequency_cm-1": 148, "symmetry": "A1g", "area_percent_of_strongest": 5, "kinetic_energy_and_motion": "Te 99%; stretches Si–Te symmetrically"}, {"frequency_cm-1": 360, "symmetry": "Eg", "area_percent_of_strongest": "<1", "kinetic_energy_and_motion": "Si 90%; stretches Si–Te antisymmetrically"}, {"frequency_cm-1": 488, "symmetry": "A1g", "area_percent_of_strongest": "<1", "kinetic_energy_and_motion": "Si 99%; stretches Si–Si"}], "optical_modes_by_where_symmetry_allows_them": {"Raman": "3A1g + 5Eg", "infrared": "3A2u + 4Eu", "neither Raman nor infrared": "A1u + 2A2g"}, "mean_electronic_permittivity": 11.01}, "structure": {"cell": {"a": 7.076, "c": 7.212}, "sites": [["In", "2c", "1/3", "2/3", 0], ["Si", "2e", 0, 0, 0.1602], ["Te", "6k", 0.3389, 0, 0.2627]], "relaxed_in": "r²SCAN+rVV10", "starting_structure": "a calculated one from the Materials Project"}, "ground_state": {"method": "r²SCAN+rVV10", "program": "dft", "energy_above_hull_meV_per_atom": 0, "magnetic_order": "none"}, "notes_on_the_results": {"notes": ["With a least direct gap of only 0.94 eV in r²SCAN+rVV10, the Raman strengths are rough, and in our test a gap of 1.2 eV gave ZnO the wrong strongest line. They grow fast as a gap narrows, so any error in the gap shows in them, and a laser of 2.33 eV that is near the real gap, or above it, gives other strengths, by resonance.", "A separate calculation of its harmonic spectrum, by frozen waves, found no imaginary mode at its own wavevectors."]}, "run_times": {"this_property": ["r²SCAN+rVV10 finite-difference Γ-point phonons with their ground state (10 atoms, 81 k-points): 49 s on 16 vCPUs (AMD EPYC).", "r²SCAN DFPT permittivity and Born charges with their ground state (10 atoms, 81 k-points, 192-point k-mesh for the density and further k-points of its own for the field's response): 61 s on 16 vCPUs (AMD EPYC).", "r²SCAN DFPT Raman tensors and χ⁽²⁾ with their ground state (10 atoms, 4×4×4 k-mesh, 6×6×6 k-mesh for the density and further k-points of its own for the field's response): 16 min on 16 vCPUs (AMD EPYC).", "Together these used 4.6 vCPU-hours."]}}